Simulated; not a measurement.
{"formula": "Y4BS3", "space_group": "Cmmm", "property": "Bader charges", "method": {"name": "r²SCAN, with Bader's analysis of the density", "program": "our DFT code", "known_error": "In our tests on over 100 crystals, our DFT code's and VASP's mean charges of an element differed by 0.01 e in the median, and by about 0.3 e at most, in perchlorates, where our DFT code's match a calculation with all the electrons."}, "notes": ["Sites are numbered by element in the order of the structure's list, and are given only where an element's atoms differ by 0.05 e or more.", "A Bader charge is not an oxidation state: in a salt it's usually smaller, and in an alloy it also counts how the atoms share the space.", "Our own script averages the atoms' charges, and gives any maximum of the density on a bond between two like atoms of a non-metal or metalloid to those atoms.", "Electrons between the atoms, as in an electride, count as an atom's unless the density has a maximum there."], "values": {"mean_charges_e": {"Y": 1.77, "B": -2.38, "S": -1.57}, "charges_of_unlike_sites_e": {"S1": -1.52, "S2": -1.6}, "mean_basin_volumes_Å3": {"Y": 15.2, "B": 25.0, "S": 27.3}}, "structure": {"cell": {"a": 7.858, "b": 11.021, "c": 3.874}, "sites": [["Y", "4g", 0.2722, 0, 0], ["Y", "4j", 0, 0.2655, 0.5], ["B", "2c", 0.5, 0, 0.5], ["S", "2d", 0, 0, 0.5], ["S", "4e", 0.25, 0.25, 0]], "relaxed_in": "r²SCAN", "starting_structure": "a calculated one from the Alexandria database"}, "ground_state": {"method": "r²SCAN", "program": "our DFT code", "energy_above_hull_meV_per_atom": 9, "magnetic_order": "none"}, "run_times": {"this_property": ["Our DFT code, r²SCAN single point with Bader charges (8 atoms, 540 k-points): 17 s on 4 vCPUs (AMD EPYC)."]}}